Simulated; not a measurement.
{"formula": "Ca3Mg2Cu7", "space_group": "R-3m", "property": "orbital make-up of the electronic states", "method": {"name": "r²SCAN, with Löwdin's projections of the states", "program": "our DFT code", "known_error": "In our tests on 61 crystals, our DFT code and VASP agreed within 0.05 eV on a centre and 1 point on a share nine times in ten, but another choice of orbitals often changes a share by 10 to 60% of itself, and typically moves a centre by 0.1 eV, or by 0.3 for an early metal's d and 0.7 for a metal's p."}, "notes": ["Our DFT code projects the states on free atoms' orbitals, made orthogonal by Löwdin's method, and our own script averages over energy, so counts and shares are approximate.", "A shell's centre is the mean energy of the middle 80% of its filled states, over all its element's atoms, and its marks are the means around their 10% and 90% points. Its count includes its share of the bonds, so a formally empty shell has one too.", "Energies are from the Fermi level, and states are counted down to −12 eV. A shell may have gaps between its marks, so its centre is a mean and needn't be a level. Weight in a distant band can pull a mark far out, and the centre too.", "Densities of states are of both spins, and are converged to about 5%, except beside narrow peaks and in dips. Those at the Fermi level are averaged over about 0.1 eV, so beside a steep edge they take in its tail.", "The empty d shell of Ca is projected on for the shares, and not for the counts.", "The d shell of Ca is wide enough to take in part of the neighbours' states, so its weight at the Fermi level can be too high."], "caution": "Some of these results are doubtful; see the notes after them.", "values": {"filled_shells": {"Cu 3d": {"electrons_per_atom": 9.8, "centre_eV": -3.02, "lower_mark_eV": -3.8, "upper_mark_eV": -2.2}}, "states_at_the_fermi_level_per_eV_per_atom": 0.51, "mean_states_per_eV_per_atom_in_ranges_from_the_fermi_level": {"−1.5 to 0 eV": 0.39, "−0.3 to 0 eV": 0.47, "0 to 0.3 eV": 0.47, "0 to 1.5 eV": 0.47}, "shares_at_the_fermi_level_percent": {"Ca 3d": 31, "Cu 3d": 12, "the rest": 58}, "states_at_the_fermi_level_per_eV_per_atom_of_its_element": {"Ca 3d": 0.64, "Cu 3d": 0.1}}, "structure": {"cell": {"a": 5.372, "c": 25.284}, "sites": [["Ca", "3a", 0, 0, 0], ["Ca", "6c", 0, 0, 0.1403], ["Mg", "6c", 0, 0, 0.3315], ["Cu", "3b", 0, 0, 0.5], ["Cu", "18h", 0.1635, 0.8365, 0.4193]], "relaxed_in": "r²SCAN", "starting_structure": "a calculated one from the Alexandria database"}, "ground_state": {"method": "r²SCAN", "program": "our DFT code", "energy_above_hull_meV_per_atom": 57, "magnetic_order": "none"}, "notes_on_the_results": {"notes": ["Within 1.5 eV of the Fermi level the density of states, per eV and atom and averaged over about 0.1 eV, is highest (0.57) at +0.55 eV. Within 1.5 eV of the Fermi level it is lowest (0.30) at −0.95 eV.", "The rest of the states lies in shells that aren't named, such as most elements' outer s, or in no orbital, as between the atoms. At the Fermi level it is so large that the named shells are a poor description. Most metals' empty p shells aren't projected on, so their neighbours' counts and shares take in part of that weight."]}, "run_times": {"this_property": ["Our DFT code, r²SCAN single point with density of states, 2 runs (12 atoms, 8×8×8 k-mesh, 14×14×14 k-mesh for the density of states): 34 to 44 s each on 16 vCPUs (AMD EPYC).", "Of these, the runs added for the analysis of the shells (methods run: r²SCAN) used 9.1 vCPU-minutes.", "Of these, the runs added for the analysis of the Fermi level (methods run: r²SCAN) used 12 vCPU-minutes.", "A calculation may also rest on runs that weren't added for it."]}}